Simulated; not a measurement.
{"formula": "MgHfRhPt", "space_group": "F-43m", "property": "Bader charges", "method": {"name": "r²SCAN, with Bader's analysis of the density", "program": "our DFT code", "known_error": "In our tests on over 100 crystals, our DFT code's and VASP's mean charges of an element differed by 0.01 e in the median, and by about 0.3 e at most, in perchlorates, where our DFT code's match a calculation with all the electrons."}, "notes": ["A Bader charge is not an oxidation state: in a salt it's usually smaller, and in an alloy it also counts how the atoms share the space.", "Our own script averages the atoms' charges, and gives any maximum of the density on a bond between two like atoms of a non-metal or metalloid to those atoms.", "Electrons between the atoms, as in an electride, count as an atom's unless the density has a maximum there.", "The values leave out spin–orbit coupling."], "values": {"mean_charges_e": {"Mg": 1.61, "Hf": 1.79, "Rh": -1.38, "Pt": -2.02}, "mean_basin_volumes_Å3": {"Mg": 5.2, "Hf": 12.7, "Rh": 22.0, "Pt": 25.8}}, "structure": {"cell": {"a": 6.404}, "sites": [["Mg", "4a", 0, 0, 0], ["Hf", "4b", 0.5, 0.5, 0.5], ["Rh", "4c", 0.25, 0.25, 0.25], ["Pt", "4d", 0.75, 0.75, 0.75]], "relaxed_in": "r²SCAN", "starting_structure": "a calculated one from the Alexandria database"}, "ground_state": {"method": "r²SCAN", "program": "our DFT code", "energy_above_hull_meV_per_atom": 28, "magnetic_order": "none"}, "run_times": {"this_property": ["Our DFT code, r²SCAN single point with Bader charges (4 atoms, 15×15×15 k-mesh): 14 s on 4 vCPUs (AMD EPYC)."]}}